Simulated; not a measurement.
{"formula": "FeNi5Zn4", "space_group": "P4/mmm", "property": "plasma frequency and Fermi velocity", "method": {"name": "r²SCAN", "program": "The DFT code and BoltzTraP2 26.3.1", "known_error": "In our tests on 28 metals, its plasma frequencies missed the measured ones by 13% in the median and were mostly too high, most of all in the magnets Fe and FeSn, at 1.7 and 2.6 times the measured."}, "notes": ["BoltzTraP2 interpolated the bands from 180 irreducible k-points. The sums over the Fermi surface are at 300 K, without spin–orbit coupling. The plasma frequency is Drude's, unscreened. All electrons are taken to have one mean free path λ, which isn't calculated. Correlations that make electrons heavier are left out.", "These are the figures of the magnetic order that is given, and can change much with that order.", "The remaining notes are on the crystal's structure and ground state.", "r²SCAN puts the magnetic metals Cr, Fe and Co too low in energy beside many of their compounds, so one that has been made can seem unstable, most of all where that element is among its competing phases.", "r²SCAN can give a metal moments that are too large, or that the real one lacks, and can choose the wrong order."], "caution": "The crystal's structure or ground state is in some doubt; see the notes after the results.", "values": {"plasma_frequency_eV": 5.49, "rms_fermi_velocity_1e5_m_per_s": 6.3, "resistivity_times_mean_free_path_1e-16_ohm_m2": 11.6, "lowest_plasma_frequency_eV": 5.19, "highest_plasma_frequency_eV": 6.04, "resistivity_times_mean_free_path_along_best_axis_1e-16_ohm_m2": 11.1, "resistivity_times_mean_free_path_along_worst_axis_1e-16_ohm_m2": 11.8, "spin_polarisation_of_current_percent": 42}, "structure": {"cell": {"a": 2.68, "c": 16.084}, "sites": [["Fe", "1a", 0, 0, 0], ["Ni", "1d", 0.5, 0.5, 0.5], ["Ni", "2h", 0.5, 0.5, 0.0971], ["Ni", "2h", 0.5, 0.5, 0.3001], ["Zn", "2g", 0, 0, 0.2003], ["Zn", "2g", 0, 0, 0.4002]], "relaxed_in": "r²SCAN", "starting_structure": "a calculated one from the Alexandria database"}, "ground_state": {"method": "r²SCAN", "program": "dft", "energy_above_hull_meV_per_atom": 14, "magnetic_order": "ferromagnetic", "kind_of_order_is_decided_in_this_method": false}, "notes_on_the_results": {"notes": ["The plasma frequency is 5.19 eV in the ab plane and 6.04 along c, with a root mean square of 5.49.", "The resistivity times λ is 11.8 × 10⁻¹⁶ Ω m² in the ab plane and 11.1 along c, with a harmonic mean of 11.6.", "The mean plasma frequency is 4.63 eV for the majority spin and 2.96 eV for the minority spin, which add in squares. In these sums the two spins have 0.15 and 0.19 states per eV and atom, with root-mean-square velocities of 8.01 and 4.53 × 10⁵ m/s. With one relaxation time, the current's spin polarisation is 42%, in favour of the majority spin.", "The remaining notes are on the crystal's structure and ground state.", "The magnetic order is undecided, since the lowest states are too close to rank with confidence."]}, "run_times": {"this_property": ["r²SCAN single point with band energies, 3 runs (10 atoms, 784 k-points, spin-polarised): from 17 s (bands at 77 k-points) to 35 s (bands at 320 k-points) on 16 vCPUs (AMD EPYC), summing to 73 s.", "BoltzTraP2, band interpolation and Boltzmann transport, 2 runs (10 atoms, 27 bands): 21 s (77 irreducible k-points) and 28 s (180 irreducible k-points) on 4 vCPUs (AMD EPYC).", "Together these used 23 vCPU-minutes."]}}